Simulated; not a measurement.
{"formula": "Li2Co3O6", "space_group": "Cc", "property": "relaxed structure and formation energy", "method": {"name": "r²SCAN+U (U = 2.3 eV on Co)", "program": "dft", "known_error": "On oxides and halides with a U in our tests, it missed measured formation enthalpies by 0.03 eV per atom and volumes by 1% on average. Its competing phases and elements may have used any of our builds. Put on one zero, their energies agreed within 0.13 meV per atom in nine of ten, but about one magnetic run in fifty ended in another state."}, "notes": ["A learned potential took the relaxation's first steps, and DFT finished it. No distortion of lower symmetry was looked for, except any that an order of spins or orbitals brings, so the crystal may be unstable against one.", "The hull is built from a list of measured and predicted phases of these elements, in the same method. Most of those were relaxed by a learned potential and then loosely by DFT, which in a few left the potential's cell as it was.", "The energies of the metals with a U, and of O₂, F₂ and Cl₂, each have a shift that is fitted to measured formation enthalpies.", "A label such as Li1 counts that element's sites, in the structure's order.", "The formation energy is relative to bcc Li, Co's fitted energy and O₂'s fitted energy.", "The relaxed crystal is itself among the listed phases, one from the Materials Project.", "Its gap is called direct or indirect in the zone of the magnetic cell, which is twice as large as the crystal's primitive cell and folds its bands.", "In our tests on oxides, the gap in r²SCAN with a U missed measured ones by 0.5 eV on average, and was about as often too wide as too narrow.", "r²SCAN+U can choose the wrong magnetic order, or give one to a crystal that really has none."], "caution": "Some of these results are doubtful; see the notes after them.", "structure": {"cell": {"a": 8.363, "b": 4.83, "c": 10.047, "beta": 106.26}, "sites": [["Li", "4a", 0, 0.0825, 0], ["Li", "4a", 0.167, 0.4109, 0.5031], ["Co", "4a", 0.0777, 0.418, 0.242], ["Co", "4a", 0.2486, 0.0826, 0.7497], ["Co", "4a", 0.4124, 0.4156, 0.2426], ["O", "4a", 0.0502, 0.2475, 0.6412], ["O", "4a", 0.1104, 0.0914, 0.3481], ["O", "4a", 0.2064, 0.2504, 0.1409], ["O", "4a", 0.2789, 0.4258, 0.8481], ["O", "4a", 0.3775, 0.2513, 0.6409], ["O", "4a", 0.4541, 0.0849, 0.349]], "relaxed_in": "r²SCAN+U (U = 2.3 eV on Co)", "before_relaxation": {"source": "a calculated one from the Materials Project", "space_group": "Cc", "cell": {"a": 8.446, "b": 4.878, "c": 10.124, "beta": 106.32}, "sites": [["Li", "4a", 0, 0.0838, 0], ["Li", "4a", 0.1655, 0.4155, 0.5001], ["Co", "4a", 0.0788, 0.417, 0.2415], ["Co", "4a", 0.2499, 0.0826, 0.7499], ["Co", "4a", 0.4128, 0.4152, 0.2415], ["O", "4a", 0.0533, 0.2425, 0.6408], ["O", "4a", 0.1126, 0.0858, 0.3466], ["O", "4a", 0.2094, 0.2441, 0.1407], ["O", "4a", 0.2818, 0.4215, 0.847], ["O", "4a", 0.3745, 0.2517, 0.6406], ["O", "4a", 0.451, 0.0854, 0.3483]]}}, "values": {"formation_energy_eV_per_atom": -1.467, "energy_above_hull_meV_per_atom": 46, "band_gap_eV": 1.56, "gap_is_direct": false, "least_direct_gap_eV": 1.58, "density_g_per_cm3": 4.89, "volume_Å3_per_atom": 8.85, "magnetic_order": "antiferromagnetic", "kind_of_order_is_decided_in_this_method": true, "net_moment_μB_per_formula_unit": 0.0, "dimensions_of_bonding": 3, "is_polar": true, "nearest_neighbours_Å": {"Co–O": 1.86, "Li–O": 2.06}, "neighbours": {"Li1 and Li2": "6 O at 2.06 to 2.18 Å [LiO₆ octahedron, angles 77 to 101°]", "Co1 and Co3": "6 O at 1.86 to 1.91 Å [CoO₆ octahedron, angles 83 to 98°]", "Co2": "6 O (1 at 1.89, 3 at 1.91 and 2 at 1.92 Å) [CoO₆ octahedron, angles 83 to 97°]", "O1, O2, O3, O4, O5 and O6": "3 Co at 1.86 to 1.92 Å and 2 Li at 2.06 to 2.18 Å"}, "shortest_distances_of_other_pairs_Å": {"Li–Co": 2.48, "Li–Li": 2.76, "Co–Co": 2.77}, "lowest_mixture_of_other_formulas": [{"formula": "LiCoO2", "space_group": "R-3m", "share_of_atoms": 0.727, "formation_energy_eV_per_atom": -1.699, "structure_is_from": "the Materials Project"}, {"formula": "Co3O4", "space_group": "Fd-3m", "share_of_atoms": 0.212, "formation_energy_eV_per_atom": -1.309, "structure_is_from": "the Materials Project"}, {"formula": "O2", "share_of_atoms": 0.061}], "energy_above_that_mixture_meV_per_atom": 46}, "notes_on_the_results": {"notes": ["Through its 6 O, each Li shares a face with 1 Co, edges with 3 Li and 3 Co, and corners with 9 Co. Through their 6 O, Co1 and Co3 each share a face with 1 Li, edges with 2 Li and 6 Co, and corners with 5 Li. Through its 6 O, Co2 shares edges with 2 Li and 6 Co, and corners with 8 Li.", "Another structure of this formula, one built by analogy with a form of Li₂Ni₃O₆, in space group P-1, lies 14 meV per atom below the crystal. That structure has a formation energy of −1.481 eV per atom and 8.9 Å³ per atom, and is listed with 11 atoms in its primitive cell. On its own mesh of k-points, that structure's gap is 1.3 eV in r²SCAN+U (a full calculation may find another magnetic order, and a gap that differs by about 1 eV).", "Occupations of the d shells' natural orbitals, out of 1 for each spin, with U = 2.3 eV on Co: Co1, majority 1.00 × 3, 0.55, 0.54 and minority 1.00, 0.99, 0.43, 0.40, 0.18; Co2, 0.99 × 3, 0.34, 0.32 in both spins; Co3, 0.99 × 2, 0.98, 0.35, 0.33 in both spins.", "The electrons with a U may settle in several states, and this is the lowest that a search found in this cell."]}, "run_times": {"relaxation_and_ground_state": ["The learned potential PET-OMat, first guess at the structure, which DFT may not use (22 atoms): 11 s on 4 vCPUs (AMD EPYC).", "r²SCAN+U single point, 16 runs (22 atoms): from 7 s (32 k-points, light settings) to 3.5 min (50 k-points, spin-polarised) on 4 vCPUs, summing to 23 min.", "r²SCAN+U single point, 22 runs (spin-polarised): from 11 s (44 atoms, 18 k-points, light settings) to 11 min (88 atoms, 60 k-points) on 16 vCPUs, summing to 32 min.", "r²SCAN+U search for the lowest filling of the orbitals, 3 runs (spin-polarised, light settings): from 91 s (44 atoms, 9 k-points) to 36 min (22 atoms, 15 k-points) on 4 vCPUs, summing to 49 min.", "r²SCAN+U relaxation, 2 runs (spin-polarised, 6 steps): 43 s (22 atoms, 50 k-points) and 4.2 min (88 atoms, 60 k-points) on 16 vCPUs.", "r²SCAN+U single point with band energies, 3 runs (44 atoms, 120 k-points, spin-polarised): from 1.9 min (bands at 79 k-points) to 4.2 min (bands at 49 k-points) on 16 vCPUs, summing to 10 min.", "Together these used 17 vCPU-hours."]}}